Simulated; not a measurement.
{"formula": "Bi5S8", "space_group": "F-43m", "property": "magnetic ground state among collinear orders", "method": {"name": "r²SCAN+rVV10", "program": "dft", "known_error": "On metals with no moment on V to Ni or in an f shell in our tests, it told rightly whether a magnet has a net moment or is an antiferromagnet in 4 of 7, gave moments to 7 of 18 that have no magnetic order, and made weak magnets' moments several times too large. Its competing phases and elements may have used one too. Put on one zero, their energies agreed within 0.13 meV per atom in nine of ten, but about one magnetic run in fifty ended in another state."}, "notes": ["The moments are spins alone, and a site's is that within a sphere whose radius is about 0.4 of its atom's shortest bond.", "A label such as Bi1 counts that element's sites, in the structure's order.", "The values with spin–orbit coupling rest on a further run, with no atom moved and the spins started along c. All the others leave it out.", "The polarisation is averaged over about 0.1 eV."], "caution": "Some of these results are doubtful; see the notes after them.", "structure": {"cell": {"a": 11.56}, "sites": [["Bi", "4a", 0, 0, 0], ["Bi", "16e", 0.3828, 0.3828, 0.3828], ["S", "16e", 0.1293, 0.1293, 0.1293], ["S", "16e", 0.6178, 0.6178, 0.6178]], "relaxed_in": "r²SCAN+rVV10", "starting_structure": "a calculated one from the Alexandria database"}, "values": {"magnetic_order": "ferromagnetic", "kind_of_order_is_decided_in_this_method": false, "net_moment_μB_per_formula_unit": 0.86, "magnetisation_T": 0.026, "site_moments_μB": {"Bi1": 0.04, "S1": 0.11, "S2": 0.05}, "with_spin_orbit": {"net_spin_moment_μB_per_formula_unit": 0.94}, "without_it_on_the_same_k_points": {"net_spin_moment_μB_per_formula_unit": 0.92}, "list_of_orders": [{"order": "parallel spins", "energy_meV_per_magnetic_atom": 0}, {"order": "no moments", "energy_meV_per_magnetic_atom": 6.3}]}, "ground_state": {"method": "r²SCAN+rVV10", "program": "dft", "energy_above_hull_meV_per_atom": 138}, "notes_on_the_results": {"notes": ["By their coarse meshes of k-points, the list's energies can be several meV off.", "The magnetic order is undecided, since no order with opposed spins was tried. The values are for parallel spins. DFT often gives a metal weak moments that the real one lacks, so this one's may not be real.", "This is the lowest state found from two collinear starts. The list's distances and energies, per magnetic atom, are from rougher runs with fewer k-points, on the structure relaxed from parallel spins. With the full k-points, and relaxed only where that promised a gain, the best other state lies 6.5 meV per magnetic atom higher. The atoms that count as magnetic here are half of the S.", "The majority spin has a gap of 1.99 eV, with the Fermi level within 0.05 eV of its lower edge."]}}